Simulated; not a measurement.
{"formula": "Cd3ZnTe4", "space_group": "P-43m", "property": "large polarons", "method": {"name": "r²SCAN+rVV10, by Fröhlich's model and Feynman's solution of it, from the band masses, the Born charges and the vibrations at Γ, with the response to a field in r²SCAN", "program": "dft", "known_error": "In our tests on six simple semiconductors and halides, the electrons' coupling lay within 20% of the value that follows from measurements in five (listed by Devreese, arXiv:cond-mat/0004497) and was half of it in CuCl (whose measured phonon we took from memory), and holes, edges of d or f bands and compounds of Pb, Bi or Po weren't tested."}, "notes": ["Spin–orbit coupling is left out. Where the edge is made of the p, d or f levels of Te, it can change a mass severalfold, and the other values change with the mass.", "Masses are in electron masses, at the polar phonons' energy from each band edge, and α is the Fröhlich coupling. The model leaves out short-range forces, which can trap a carrier whatever its α.", "The remaining notes are on the crystal's structure and ground state.", "The gap in r²SCAN+rVV10 is typically 20 to 30% too narrow, by our tests.", "With spin–orbit coupling a gap in r²SCAN+rVV10 is usually too narrow, so it needn't be nearer the real one than the gap without."], "caution": "Some of these results are doubtful; see the notes after them.", "values": {"electron_frohlich_coupling": 0.284, "electron_polaron_binding_meV": 6.1, "electron_polaron_mass_m_e": 0.1, "hole_frohlich_coupling": 0.694, "hole_polaron_binding_meV": 15, "hole_polaron_mass_m_e": 0.72, "mean_longitudinal_polar_phonon_meV": 21}, "structure": {"cell": {"a": 6.406}, "sites": [["Cd", "3c", 0, 0.5, 0.5], ["Zn", "1a", 0, 0, 0], ["Te", "4e", 0.2393, 0.2393, 0.2393]], "relaxed_in": "r²SCAN+rVV10", "starting_structure": "an ordered model of a disordered alloy, made by putting other elements into a structure from the Materials Project or the Crystallography Open Database and relaxing it with the learned potential PET-OMat"}, "ground_state": {"method": "r²SCAN+rVV10", "program": "dft", "energy_above_hull_meV_per_atom": 8, "magnetic_order": "none"}, "notes_on_the_results": {"notes": ["ε∞ is 7.61 and ε₀ is 10.5, and 1/ε∞ − 1/ε₀, as a mean over directions, is 0.0363. The longitudinal polar modes that screen most lie between 19 and 23 meV.", "Electrons, at Γ: the conductivity mass is 0.096, and α uses ⟨√m⟩² = 0.096. Summed over the polar modes, α is 0.28, and with a mean phonon of 21 meV the length √(ħ/2mω) is 43.0 Å. The polaron is bound by 6.1 meV, and its mass is 0.10.", "Holes, at Γ: the conductivity mass is 0.63, and α uses ⟨√m⟩² = 0.57, over 3 bands. Summed over the polar modes, α is 0.69, and with a mean phonon of 21 meV the length √(ħ/2mω) is 17.6 Å. The polaron is bound by 15.0 meV, and its mass is 0.72. By direction and band, the masses run from about 0.083 to 2.5 or more, so one mass stands for them only roughly.", "With so narrow a calculated gap, ε∞ and a light band's mass can be far off, and the polarons' values with them."]}, "run_times": {"this_property": ["r²SCAN+rVV10 finite-difference Γ-point phonons with their ground state (8 atoms, 5×5×5 k-mesh): 32 s on 16 vCPUs (AMD EPYC).", "r²SCAN DFPT permittivity and Born charges with their ground state (8 atoms, 5×5×5 k-mesh, 7×7×7 k-mesh for the density and further k-points of its own for the field's response): 44 s on 16 vCPUs (AMD EPYC).", "r²SCAN+rVV10 single point with band energies (8 atoms, 32 k-points, bands at 49 k-points): 17 s on 4 vCPUs (AMD EPYC).", "Together these used 21 vCPU-minutes."]}}